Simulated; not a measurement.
{"formula": "Li2ZnPdF8", "space_group": "Cmmm", "property": "relaxed structure and formation energy", "method": {"name": "r²SCAN", "program": "dft", "known_error": "On oxides and halides in our tests, it missed measured formation enthalpies by 0.07 eV per atom and volumes by 1% on average. Its competing phases and elements may have used any of our builds. Put on one zero, their energies agreed within 0.13 meV per atom in nine of ten, but about one magnetic run in fifty ended in another state."}, "notes": ["A learned potential took the relaxation's first steps, and DFT finished it. No distortion of lower symmetry was looked for, except any that an order of spins or orbitals brings, so the crystal may be unstable against one.", "The hull is built from a list of measured and predicted phases of these elements, in the same method. Most of those were relaxed by a learned potential and then loosely by DFT, which in a few left the potential's cell as it was.", "In our tests the cohesive energies of 22 transition metals missed by 0.4 eV per atom on average, and a compound carries its elements' errors in proportion.", "A label such as F1 counts that element's sites, in the structure's order.", "The formation energy is relative to bcc Li, hcp Zn, fcc Pd (ferromagnetic in r²SCAN, unlike the real metal; the moments lower that metal by about 10 meV per Pd atom) and F₂ molecules.", "Our list of phases has no other structure of this formula, so none was compared.", "In our tests on compounds of Rh, Ir, Pd, Pt or Au with oxygen or a halogen, the gap in r²SCAN was typically 30 to 50% narrower than HSE06's, which may itself be too wide."], "values": {"formation_energy_eV_per_atom": -2.327, "energy_above_hull_meV_per_atom": 42, "cohesive_energy_eV_per_atom": 3.64, "band_gap_eV": 1.7, "gap_is_direct": false, "least_direct_gap_eV": 1.89, "density_g_per_cm3": 4.2, "volume_Å3_per_atom": 11.12, "magnetic_order": "none", "dimensions_of_bonding": 3, "is_polar": false, "nearest_neighbours_Å": {"Zn–F": 1.89, "Pd–F": 1.91, "Li–F": 1.94}, "neighbours": {"Li": "6 F (2 at 1.94, 2 at 2.09 and 2 at 2.10 Å) [LiF₆ octahedron, angles 74 to 102°]", "Zn": "6 F (2 at 1.89 and 4 at 2.14 Å, the nearest two 180° apart) [ZnF₆ octahedron, uneven bonds, angles 74 to 106°]", "Pd": "6 F (2 at 1.91 and 4 at 1.92 Å) [PdF₆ octahedron, angles 84 to 96°]", "F1": "1 Zn at 1.89 Å and 2 Li at 1.94 Å", "F2": "1 Pd at 1.91 Å and 2 Li at 2.10 Å", "F3": "1 Pd at 1.92 Å, 1 Li at 2.09 Å and 1 Zn at 2.14 Å"}, "shortest_distances_of_other_pairs_Å": {"Li–Li": 2.9, "Zn–Pd": 3.13, "Li–Zn": 3.49, "Li–Pd": 3.59}, "lowest_mixture_of_other_formulas": [{"formula": "Li2PdF6", "space_group": "P4_2/mnm", "share_of_atoms": 0.75, "formation_energy_eV_per_atom": -2.296, "structure_is_from": "the Materials Project"}, {"formula": "ZnF2", "space_group": "P4_2/mnm", "share_of_atoms": 0.25, "formation_energy_eV_per_atom": -2.591, "structure_is_from": "the Materials Project"}], "energy_above_that_mixture_meV_per_atom": 42}, "structure": {"cell": {"a": 6.342, "b": 6.722, "c": 6.261}, "sites": [["Li", "4k", 0, 0, 0.2315], ["Zn", "2b", 0.5, 0, 0], ["Pd", "2c", 0.5, 0, 0.5], ["F", "4g", 0.2023, 0, 0], ["F", "4h", 0.1989, 0, 0.5], ["F", "8n", 0, 0.3082, 0.272]], "relaxed_in": "r²SCAN", "before_relaxation": {"source": "a calculated one from the Alexandria database", "space_group": "Cmmm", "cell": {"a": 6.447, "b": 6.93, "c": 6.391}, "sites": [["Li", "4k", 0, 0, 0.2335], ["Zn", "2b", 0.5, 0, 0], ["Pd", "2c", 0.5, 0, 0.5], ["F", "4g", 0.2025, 0, 0], ["F", "4h", 0.198, 0, 0.5], ["F", "8n", 0, 0.3104, 0.2725]]}}, "notes_on_the_results": {"notes": ["Through its 6 F, Li shares edges with 2 Li, and corners with 4 Zn and 4 Pd. Through its 6 F, Zn shares edges with 2 Pd, and corners with 8 Li. Through its 6 F, Pd shares edges with 2 Zn, and corners with 8 Li.", "No moments survive from a start with parallel spins.", "The band gap is indirect, from the zone-boundary point k = (0.5, 0.5, 0) to the zone-boundary point k = (0, 0, 0.5). The least direct gap lies at a point near k = (0.5, 0.5, 0.25). Here k is in the reciprocal axes of the conventional cell."]}, "run_times": {"relaxation_and_ground_state": ["The learned potential PET-MAD, first guess at the structure, which DFT may not use (12 atoms): 9 s on 4 vCPUs (Intel Xeon).", "r²SCAN single point, 2 runs (12 atoms): 14 s (72 k-points, spin-polarised) and 18 s (300 k-points) on 4 vCPUs (Intel Xeon).", "r²SCAN relaxation (12 atoms, 72 k-points, 6 steps): 15 s on 4 vCPUs (Intel Xeon).", "r²SCAN single point with band energies, 3 runs (12 atoms, 72 k-points): from 12 s (bands at 25 k-points) to 19 s (bands at 102 k-points) on 4 vCPUs (Intel Xeon), summing to 45 s.", "Together these used 6.7 vCPU-minutes."]}}